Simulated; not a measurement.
{"formula": "C11H9N5O6", "space_group": "P-1", "property": "orbital make-up of the electronic states", "method": {"name": "r²SCAN+rVV10, with Löwdin's projections of the states", "program": "our DFT code", "known_error": "In our tests on 61 crystals, our DFT code and VASP agreed within 0.05 eV on a centre and 1 point on a share nine times in ten, but another choice of orbitals often changes a share by 10 to 60% of itself, and typically moves a centre by 0.1 eV, or by 0.3 for an early metal's d and 0.7 for a metal's p."}, "notes": ["Our DFT code projects the states on free atoms' orbitals, made orthogonal by Löwdin's method, and our own script averages over energy, so counts and shares are approximate.", "A shell's centre is the mean energy of the middle 80% of its filled states, over all its element's atoms, and its marks are the means around their 10% and 90% points. Its count includes its share of the bonds, so a formally empty shell has one too.", "What a shell has below the lowest energy that is counted, as in the 2s bands of N, O and F, is left out, so its count can be short.", "Energies are from the valence-band top, and states are counted down to −12 eV. A shell may have gaps between its marks, so its centre is a mean and needn't be a level. Weight in a distant band can pull a mark far out, and the centre too.", "The shares of the highest filled and the lowest empty state are means over any states that are degenerate with them. Those within 0.3 eV can differ, since a flatter band nearby can outweigh that state.", "The rest of the states lies in shells that aren't named, such as most elements' outer s, or in no orbital, as between the atoms."], "caution": "The crystal's structure or ground state is in some doubt; see the notes after the results.", "values": {"filled_shells": {"C 2p": {"electrons_per_atom": 2.5, "centre_eV": -5.21, "lower_mark_eV": -9.2, "upper_mark_eV": -1.3}, "H 1s": {"electrons_per_atom": 0.6, "centre_eV": -6.43, "lower_mark_eV": -9.5, "upper_mark_eV": -3.9}, "O 2p": {"electrons_per_atom": 4.5, "centre_eV": -3.37, "lower_mark_eV": -8.3, "upper_mark_eV": -0.8}, "N 2p": {"electrons_per_atom": 2.9, "centre_eV": -5.95, "lower_mark_eV": -9.5, "upper_mark_eV": -0.9}}, "shares_within_0.3_eV_of_the_valence_band_top_percent": {"C 2p": 54, "N 2p": 41, "O 2p": 3, "the rest": 1}, "shares_within_0.3_eV_of_the_conduction_band_bottom_percent": {"O 2p": 41, "C 2p": 31, "N 2p": 25, "the rest": 3}, "shares_of_the_highest_filled_state_percent": {"C 2p": 62, "N 2p": 34, "O 2p": 3, "the rest": 1}, "shares_of_the_lowest_empty_state_percent": {"O 2p": 37, "C 2p": 36, "N 2p": 24, "the rest": 3}}, "structure": {"cell": {"a": 7.425, "b": 8.884, "c": 9.396, "alpha": 84.32, "beta": 83.32, "gamma": 75.08}, "sites": [["C", "2i", 0.0094, 0.0203, 0.2379], ["C", "2i", 0.0256, 0.8615, 0.2369], ["C", "2i", 0.0823, 0.2028, 0.6558], ["C", "2i", 0.1081, 0.8868, 0.6616], ["C", "2i", 0.202, 0.1148, 0.5533], ["C", "2i", 0.2153, 0.9557, 0.5565], ["C", "2i", 0.278, 0.5255, 0.9477], ["C", "2i", 0.3384, 0.8597, 0.4418], ["C", "2i", 0.3787, 0.4173, 0.8469], ["C", "2i", 0.4286, 0.7107, 0.8458], ["C", "2i", 0.4779, 0.3866, 0.258], ["H", "2i", 0.1191, 0.7924, 0.1566], ["H", "2i", 0.1148, 0.7635, 0.6629], ["H", "2i", 0.1784, 0.49, 0.0294], ["H", "2i", 0.283, 0.1682, 0.4698], ["H", "2i", 0.2885, 0.2314, 0.9359], ["H", "2i", 0.3801, 0.3567, 0.3436], ["H", "2i", 0.4483, 0.1928, 0.7812], ["H", "2i", 0.4384, 0.6073, 0.3403], ["H", "2i", 0.4498, 0.8265, 0.8482], ["O", "2i", 0.0473, 0.5515, 0.2644], ["O", "2i", 0.1289, 0.227, 0.1407], ["O", "2i", 0.1757, 0.424, 0.563], ["O", "2i", 0.2092, 0.0141, 0.0301], ["O", "2i", 0.3522, 0.7146, 0.4592], ["O", "2i", 0.4128, 0.9311, 0.3391], ["N", "2i", 0.069, 0.3706, 0.6509], ["N", "2i", 0.1239, 0.0917, 0.1289], ["N", "2i", 0.3037, 0.666, 0.9472], ["N", "2i", 0.3629, 0.2718, 0.8502], ["N", "2i", 0.4945, 0.4695, 0.7435]], "relaxed_in": "r²SCAN+rVV10", "starting_structure": "a measured one from the Crystallography Open Database"}, "ground_state": {"method": "r²SCAN+rVV10", "program": "our DFT code", "energy_above_hull_meV_per_atom": 402, "magnetic_order": "none"}, "notes_on_the_results": {"notes": ["The remaining notes are on the crystal's structure and ground state.", "Its volume ends 5% smaller than in the measured structure from which it began. The calculation leaves out thermal and zero-point expansion.", "In our tests on crystals of molecules, so narrow a gap in r²SCAN+rVV10 was typically 25 to 40% narrower than HSE06's, which may itself be too narrow."]}, "run_times": {"this_property": ["Our DFT code, r²SCAN+rVV10 single point with density of states (62 atoms, 36 k-points, 336-point k-mesh for the density of states): 1.8 min on 16 vCPUs (AMD EPYC)."]}}